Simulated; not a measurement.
{"formula": "Ag2Au5Al3", "space_group": "C2/c", "property": "plasma frequency and Fermi velocity", "method": {"name": "r²SCAN", "program": "The DFT code and BoltzTraP2 26.3.1", "known_error": "In our tests on 28 metals, its plasma frequencies missed the measured ones by 13% in the median and were mostly too high, most of all in the magnets Fe and FeSn, at 1.7 and 2.6 times the measured."}, "notes": ["BoltzTraP2 interpolated the bands from 10455 irreducible k-points. The sums over the Fermi surface are at 300 K, without spin–orbit coupling. The plasma frequency is Drude's, unscreened. All electrons are taken to have one mean free path λ, which isn't calculated. Correlations that make electrons heavier are left out."], "values": {"plasma_frequency_eV": 4.96, "rms_fermi_velocity_1e5_m_per_s": 8.31, "resistivity_times_mean_free_path_1e-16_ohm_m2": 18.1, "lowest_plasma_frequency_eV": 4.71, "highest_plasma_frequency_eV": 5.2, "resistivity_times_mean_free_path_along_best_axis_1e-16_ohm_m2": 17.4, "resistivity_times_mean_free_path_along_worst_axis_1e-16_ohm_m2": 19.0}, "structure": {"cell": {"a": 9.714, "b": 12.509, "c": 5.569, "beta": 95.17}, "sites": [["Ag", "8f", 0.1219, 0.2348, 0.1126], ["Au", "4e", 0, 0.0295, 0.25], ["Au", "8f", 0.1177, 0.3396, 0.6061], ["Au", "8f", 0.2282, 0.4501, 0.0302], ["Al", "4e", 0, 0.4586, 0.25], ["Al", "8f", 0.1451, 0.1381, 0.5903]], "relaxed_in": "r²SCAN", "starting_structure": "a calculated one from the Alexandria database"}, "ground_state": {"method": "r²SCAN", "program": "dft", "energy_above_hull_meV_per_atom": 36, "magnetic_order": "none"}, "notes_on_the_results": {"notes": ["The plasma frequency is 5.20 eV at 4° from the normal to the bc plane, 4.96 at 4° from c and 4.71 along b, with a root mean square of 4.96. On their own k-mesh, these sums have 0.23 states per eV and atom at the Fermi level.", "The resistivity times λ is 17.4 × 10⁻¹⁶ Ω m² at 12° from the normal to the bc plane, 18.0 at 12° from c and 19.0 along b, with a harmonic mean of 18.1."]}, "run_times": {"this_property": ["r²SCAN single point with band energies, 33 runs (20 atoms, 144 k-points): from 21 s (bands at 72 k-points) to 2.8 min (bands at 653 k-points) on 16 vCPUs, summing to 28 min.", "BoltzTraP2, band interpolation and Boltzmann transport, 4 runs (20 atoms): from 5 s (6 bands, 72 irreducible k-points) to 14 s (7 bands, 1,373 irreducible k-points) on 4 vCPUs (Intel Xeon), summing to 37 s.", "BoltzTraP2, band interpolation and Boltzmann transport, 2 runs (20 atoms, 7 bands): 49 s (3,792 irreducible k-points) and 6.0 min (10,455 irreducible k-points) on 32 vCPUs (AMD EPYC).", "Together these used 11 vCPU-hours."]}}